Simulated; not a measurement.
{"formula": "ZrTiSe4", "space_group": "P2/m", "property": "effective masses", "method": {"name": "HSE06 with spin–orbit coupling and without phonons, as the bare bands' conductivity masses, averaged over each edge's carriers at 300 K", "program": "dft"}, "notes": ["Coordinates of k are in the reciprocal axes of the conventional cell."], "caution": "Some of these results are doubtful; see the notes after them.", "structure": {"cell": {"a": 6.37, "b": 3.675, "c": 6.113, "beta": 90.06}, "sites": [["Zr", "1a", 0, 0, 0], ["Ti", "1e", 0.5, 0.5, 0], ["Se", "2m", 0.3455, 0, 0.248], ["Se", "2n", 0.1787, 0.5, 0.7436]], "relaxed_in": "r²SCAN+rVV10", "starting_structure": "a calculated one from the Materials Project"}, "values": {"electron_mass_mₑ": 0.59, "electron_mass_in_the_lightest_direction_mₑ": 0.38, "electron_mass_in_the_heaviest_direction_mₑ": 2.1, "electron_density_of_states_mass_mₑ": 0.77, "effective_density_of_conduction_states_at_300_K_per_cm3": 1.7e+19, "hole_mass_mₑ": 0.23, "hole_mass_in_the_lightest_direction_mₑ": 0.16, "hole_mass_in_the_heaviest_direction_mₑ": 1.7, "hole_density_of_states_mass_mₑ": 0.36, "effective_density_of_valence_states_at_300_K_per_cm3": 5.4e+18}, "ground_state": {"method": "r²SCAN+rVV10", "program": "dft", "energy_above_hull_meV_per_atom": 20, "magnetic_order": "none"}, "notes_on_the_results": {"notes": ["Electrons at 300 K, from the DFT code's levels in HSE06, with spin–orbit coupling. The sums are on a k-mesh of 7,040 points, which is filled where there are carriers. HSE06's levels were found at 406 distinct points, and give a gap of 0.24 eV. Of the electrons, 84% lie in one valley at the zone-boundary point k = (0.5, 0.5, −0.5) and 16% in one valley at the zone-boundary point k = (0, 0, 0.5), 0.05 eV further from the gap.", "Over all their valleys, the conductivity mass is 0.38 mₑ at 4° from the normal to the bc plane, 0.50 along b and 2.06 at 4° from c, with a harmonic mean of 0.59. Within the layers the mass runs from 0.38 mₑ along a to 0.50 along b, with a harmonic mean of 0.43. The density-of-states mass is 0.77 mₑ, and so the complexity factor is 1.5, which is that mass over the conductivity mass's harmonic mean in all three directions, both unrounded, to the power 3/2. Among the calculated states within 0.1 eV of the edge and the valleys within 0.2 eV, the next band lies at least 0.11 eV higher at the same wavevector.", "HSE06 can misplace one valley against another by 0.1 eV. The assured values, the least that are left with any one moved that far, though none beyond 0.2 eV is moved towards the edge, are 0.69 mₑ for the density-of-states mass and 1.3 for the complexity factor. With such a move either way, of the farther valleys too, or with none, the conductivity mass is estimated at 0.27 to 0.38 mₑ in whichever direction is then lightest, and 2.06 to 2.32 in the heaviest.", "The least direct gap is only 0.46 eV. Light masses often go nearly as that gap, and then share HSE06's error in it. Their mean at 300 K can be well above the mass at the edge itself.", "Holes at 300 K, from the DFT code's levels in HSE06, with spin–orbit coupling. The sums are on a k-mesh of 47,520 points, which is filled where there are carriers. HSE06's levels were found at 372 distinct points, and give a gap of 0.24 eV. The holes lie in one valley at Γ.", "Over all their valleys, the conductivity mass is 0.16 mₑ along a, 0.17 along b and 1.68 along c, with a harmonic mean of 0.23. Within the layers the mass runs from 0.16 mₑ along a to 0.17 along b, with a harmonic mean of 0.16. The density-of-states mass is 0.36 mₑ, and so the complexity factor is 1.9, which is that mass over the conductivity mass's harmonic mean in all three directions, both unrounded, to the power 3/2. Among the calculated states within 0.1 eV of the edge, the next band lies at least 0.04 eV lower at the same wavevector.", "The remaining notes are on the crystal's structure and ground state.", "The ground state's bands, in r²SCAN+rVV10, touch or overlap only slightly, and that functional can close a real gap."], "on_the_method": {"known_error": "We have no test on so narrow a gap, and in our tests on 15 crystals without moments and with gaps over 1 eV, HSE06's electron masses were typically 10% from the measured ones, while holes' are less sure."}}, "run_times": {"this_property": ["HSE06 single point with band energies, 2 runs (6 atoms, 108 k-points): 40 s (bands at 3 k-points) and 50 s (bands at 5 k-points) on 16 vCPUs (AMD EPYC).", "HSE06 single point (6 atoms, 108 k-points): 33 s on 16 vCPUs (AMD EPYC).", "r²SCAN single point with band energies, 2 runs (6 atoms, 48 k-points, bands at 90 k-points): 9 s each on 4 vCPUs (AMD EPYC).", "HSE06+SOC single point with band energies, 56 runs (6 atoms, 54 k-points): from 2.0 min (bands at 1 k-point) to 16 min (bands at 16 k-points) on 16 vCPUs, summing to 8.8 h.", "Together these used 142 vCPU-hours."]}}